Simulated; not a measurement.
{"formula": "C6H2Cl3NO2", "space_group": "P-1", "property": "electric field gradients and quadrupole couplings", "method": {"name": "r²SCAN+rVV10", "program": "dft", "known_error": "In our tests on 74 crystals, 83 quadrupole couplings of various elements lay typically 10% from the measured ones, and within 25% four times in five, though small ones can be far off."}, "notes": ["The gradients are for atoms at rest. Vzz is the tensor's principal value of largest size. A coupling is the size of eQVzz/h, for the isotope's tabulated quadrupole moment Q (Stone, IAEA, INDC(NDS)-0833, 2021). A site's number counts its element's sites in the structure's order.", "Our tests had no ²H, and no ¹⁴N in a molecule. Where water or a CH₃, NH₃ or NH₄ group turns, a measured coupling is an average, and can be far smaller.", "The remaining notes are on the crystal's structure and ground state.", "In a crystal of molecules, the gap in r²SCAN+rVV10 was typically 35 to 45% narrower than by G₀W₀ in our tests."], "caution": "Some of these results are doubtful; see the notes after them.", "values": {"sites": {"C1": {"Vzz_1e21_V_per_m2": -2.44, "asymmetry": 0.76}, "C2": {"Vzz_1e21_V_per_m2": -2.83, "asymmetry": 0.69}, "C3": {"Vzz_1e21_V_per_m2": 2.74, "asymmetry": 0.36}, "C4": {"Vzz_1e21_V_per_m2": -2.73, "asymmetry": 0.84}, "C5": {"Vzz_1e21_V_per_m2": -2.71, "asymmetry": 0.75}, "C6": {"Vzz_1e21_V_per_m2": 2.71, "asymmetry": 0.34}, "C7": {"Vzz_1e21_V_per_m2": 2.92, "asymmetry": 0.49}, "C8": {"Vzz_1e21_V_per_m2": -2.73, "asymmetry": 0.79}, "C9": {"Vzz_1e21_V_per_m2": -2.87, "asymmetry": 0.7}, "C10": {"Vzz_1e21_V_per_m2": -2.49, "asymmetry": 0.76}, "C11": {"Vzz_1e21_V_per_m2": 2.74, "asymmetry": 0.36}, "C12": {"Vzz_1e21_V_per_m2": -2.74, "asymmetry": 0.69}, "H1": {"Vzz_1e21_V_per_m2": 2.68, "asymmetry": 0.06, "isotope": "2H", "quadrupole_coupling_size_MHz": 0.185, "highest_NQR_line_MHz": 0.142}, "H2": {"Vzz_1e21_V_per_m2": 2.85, "asymmetry": 0.05, "isotope": "2H", "quadrupole_coupling_size_MHz": 0.197, "highest_NQR_line_MHz": 0.15}, "H3": {"Vzz_1e21_V_per_m2": 2.83, "asymmetry": 0.06, "isotope": "2H", "quadrupole_coupling_size_MHz": 0.196, "highest_NQR_line_MHz": 0.149}, "H4": {"Vzz_1e21_V_per_m2": 2.83, "asymmetry": 0.06, "isotope": "2H", "quadrupole_coupling_size_MHz": 0.195, "highest_NQR_line_MHz": 0.149}, "O1": {"Vzz_1e21_V_per_m2": -21.9, "asymmetry": 0.7, "isotope": "17O", "quadrupole_coupling_size_MHz": 13.6, "highest_NQR_line_MHz": 3.77}, "O2": {"Vzz_1e21_V_per_m2": -22.4, "asymmetry": 0.62, "isotope": "17O", "quadrupole_coupling_size_MHz": 13.9, "highest_NQR_line_MHz": 3.9}, "O3": {"Vzz_1e21_V_per_m2": -22.4, "asymmetry": 0.62, "isotope": "17O", "quadrupole_coupling_size_MHz": 13.8, "highest_NQR_line_MHz": 3.9}, "O4": {"Vzz_1e21_V_per_m2": -22.2, "asymmetry": 0.66, "isotope": "17O", "quadrupole_coupling_size_MHz": 13.7, "highest_NQR_line_MHz": 3.84}, "N1": {"Vzz_1e21_V_per_m2": -2.12, "asymmetry": 0.13, "isotope": "14N", "quadrupole_coupling_size_MHz": 1.05, "highest_NQR_line_MHz": 0.82}, "N2": {"Vzz_1e21_V_per_m2": -2.17, "asymmetry": 0.09, "isotope": "14N", "quadrupole_coupling_size_MHz": 1.07, "highest_NQR_line_MHz": 0.827}, "Cl1": {"Vzz_1e21_V_per_m2": 37.1, "asymmetry": 0.23, "Vzz_axis": "towards a neighbouring C", "isotope": "35Cl", "quadrupole_coupling_size_MHz": 73.2, "highest_NQR_line_MHz": 36.9}, "Cl2": {"Vzz_1e21_V_per_m2": 36.9, "asymmetry": 0.19, "Vzz_axis": "towards a neighbouring C", "isotope": "35Cl", "quadrupole_coupling_size_MHz": 72.9, "highest_NQR_line_MHz": 36.7}, "Cl3": {"Vzz_1e21_V_per_m2": 37.2, "asymmetry": 0.23, "Vzz_axis": "towards a neighbouring C", "isotope": "35Cl", "quadrupole_coupling_size_MHz": 73.5, "highest_NQR_line_MHz": 37.1}, "Cl4": {"Vzz_1e21_V_per_m2": 37.1, "asymmetry": 0.16, "Vzz_axis": "towards a neighbouring C", "isotope": "35Cl", "quadrupole_coupling_size_MHz": 73.2, "highest_NQR_line_MHz": 36.8}, "Cl5": {"Vzz_1e21_V_per_m2": 37.1, "asymmetry": 0.2, "Vzz_axis": "towards a neighbouring C", "isotope": "35Cl", "quadrupole_coupling_size_MHz": 73.3, "highest_NQR_line_MHz": 36.9}, "Cl6": {"Vzz_1e21_V_per_m2": 37.2, "asymmetry": 0.16, "Vzz_axis": "towards a neighbouring C", "isotope": "35Cl", "quadrupole_coupling_size_MHz": 73.4, "highest_NQR_line_MHz": 36.9}}}, "structure": {"cell": {"a": 7.329, "b": 7.666, "c": 14.233, "alpha": 84.88, "beta": 78.54, "gamma": 82.37}, "sites": [["C", "2i", 0.0286, 0.2492, 0.4891], ["C", "2i", 0.0709, 0.5305, 0.6613], ["C", "2i", 0.1146, 0.3984, 0.3319], ["C", "2i", 0.1636, 0.2889, 0.4081], ["C", "2i", 0.1585, 0.6776, 0.5079], ["C", "2i", 0.209, 0.5664, 0.5829], ["C", "2i", 0.2029, 0.0606, 0.9405], ["C", "2i", 0.2213, 0.1027, 0.0306], ["C", "2i", 0.2551, 0.8874, 0.9165], ["C", "2i", 0.291, 0.9745, 0.0954], ["C", "2i", 0.326, 0.7567, 0.9777], ["C", "2i", 0.3447, 0.8016, 0.067], ["H", "2i", 0.1494, 0.1599, 0.8906], ["H", "2i", 0.2185, 0.4301, 0.2696], ["H", "2i", 0.3522, 0.5077, 0.5806], ["H", "2i", 0.3666, 0.6236, 0.9558], ["O", "2i", 0.0033, 0.3842, 0.8105], ["O", "2i", 0.155, 0.9502, 0.7723], ["O", "2i", 0.2823, 0.33, 0.7262], ["O", "2i", 0.2992, 0.6901, 0.7985], ["N", "2i", 0.1233, 0.4066, 0.7383], ["N", "2i", 0.2353, 0.8393, 0.8221], ["Cl", "2i", 0.0898, 0.1158, 0.5831], ["Cl", "2i", 0.1552, 0.3161, 0.0631], ["Cl", "2i", 0.3129, 0.0271, 0.2061], ["Cl", "2i", 0.3285, 0.7225, 0.4101], ["Cl", "2i", 0.3947, 0.2051, 0.4027], ["Cl", "2i", 0.4429, 0.6442, 0.1414]], "relaxed_in": "r²SCAN+rVV10", "starting_structure": "a measured one from the Crystallography Open Database"}, "ground_state": {"method": "r²SCAN+rVV10", "program": "dft", "energy_above_hull_meV_per_atom": 405, "magnetic_order": "none"}, "notes_on_the_results": {"notes": ["By Löwdin's projections, Cl3's p orbital along the axis of Vzz holds 1.24 electrons, and the two across it 1.92 each on average; Cl5's p orbital along the axis of Vzz holds 1.24 electrons, and the two across it 1.93 each on average; Cl6's p orbital along the axis of Vzz holds 1.23 electrons, and the two across it 1.92 each on average. These counts move charge from anions to cations, so they compare only between sites with like neighbours, and to about 0.03 electron. In our tests such counts followed large changes of a gradient, but not always those of about 10%.", "Where the asymmetry is near 1, Vzz's sign and axis say little.", "The remaining notes are on the crystal's structure and ground state.", "Its volume ends 6% smaller than in the measured structure from which it began. The calculation leaves out thermal and zero-point expansion."]}, "run_times": {"this_property": ["r²SCAN+rVV10 single point with electric field gradients (56 atoms, 60 k-points): 43 s on 16 vCPUs (Intel Xeon).", "r²SCAN+rVV10 single point (56 atoms, 60 k-points): 2.2 min on 16 vCPUs (Intel Xeon).", "Together these used 46 vCPU-minutes."]}}